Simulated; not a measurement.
{"film": "amorphous In–Ga–Zn oxide (In:Ga:Zn = 2:1:2)", "defect": "two H in an oxygen vacancy", "series": "Pairs of H in oxygen vacancies in amorphous In–Ga–Zn oxide (In:Ga:Zn = 2:1:2), from site to site", "method": "Plane-wave PAW DFT in our DFT code, at the one k-point (¼, ¼, ¼) and at the film's own fixed lattice. r²SCAN found the structures, with the middle of a smooth cutoff at 330 eV in the searches and then at 540 eV. HSE06, DD-PBE0 and HISS are single points at those structures, at 510 eV. DD-PBE0 has 1/ε∞ = 0.265 of exact exchange, by the film's calculated ε∞, and HISS is a double range-separated hybrid. An even number of electrons was relaxed without spin, and then tested for a lower magnetic state in r²SCAN, but in the hybrids only at saddles with a narrow gap. \"HSE06, relaxed\" is no single point, but has each structure converged again in HSE06. At each charge DFT relaxed starting structures about the site, and for a full shell that stayed there a learned potential proposed more. The lowest form at the site was taken, which needn't be the lowest in the cell. Where hops were searched, it then settled, step by step, into any lower minimum that it reaches with its electrons kept, either over less than 0.2 eV or, if that minimum is no hop away, by a way no higher than its lowest hop. Values are for the settled form unless they say otherwise. At charge 0 only forms with both H on metals were searched, and others may lie lower. At +2, which was searched less widely, the pair is H₂, or one H on metal with a hydroxyl near it. A formation energy has the Fermi level at the conduction edge, counts O from ½O₂ and H from ½H₂ at rest, and has Kumagai and Oba's correction for a charge's images. A level (q/q′) is the Fermi level at which those charges tie. Levels are counted from the same method's conduction edge in the perfect cell, with its atoms at rest, so a negative one is in the gap and a positive one in the band. That edge is at Γ, from a 2×2×2 mesh. Electrons that spread over more than a quarter of the atoms are the band's, and give no value. Atoms' shares and charges, lengths and harmonic wavenumbers are r²SCAN's. A free energy adds the ideal gas and three modes for each atom that comes or goes, and no other change in the film's vibrations or edges. To see whether the glass itself had relaxed, each full shell's form was undone, with any missing O put back in the best of up to 25 holes. A form one hop away wasn't, and may include such a gain. It's the end of one of the lowest few hops, and others may end lower. In, Ga and Zn count as bonded to O within 2.65, 2.35 and 2.5 Å, and to H within 2.45, 2.2 and 2.25. A bond to O is broken or made if it passes that by 0.15 Å on both sides. Coordinates are in Å from the O, the vacant site, the H or the middle of two H.", "film's_making": "The film is modelled by 7 cubic, periodic and stoichiometric cells of 161 atoms, with no surface and no hydrogen of their own. A learned potential cooled each from a melt, at 10 K/ps from 1,900 to 700 K, at no pressure. 1 more of this film's cells was dropped for beginning to crystallise. r²SCAN relaxed the cells to zero pressure, though a cube keeps a shear stress of about 1 GPa, and aged them: it put a vacancy (neutral, and +2) or a proton at each O, or a hydride beside each metal atom, relaxed, undid that and relaxed again, and kept any form that was over 0.04 eV lower with no O–O or metal–metal bond. A wider search can still find lower ones. A sputtered or ALD film isn't made so, and its structure may differ.", "known_errors": "At 34 sites r²SCAN's search was repeated with twice the effort and another seed. Of their 60 forms, 49 kept their energy within 0.05 eV. Seven came out lower, by up to 0.4 eV (about 30% of r²SCAN's gap), and four higher, by up to 0.75. Forms in five compositions were relaxed again in cells eight times as large, in r²SCAN at the lower cutoff and with no new search. Some bare vacancies then gave their electrons to the band, and fell by 0.4 to 1.5 eV (30% of r²SCAN's gap or more), so the small cell can hold forms that a film wouldn't. They were all three neutral ones whose filled level lay within 0.3 eV of the conduction edge, three of 13 from there to 0.7, and seven of nine at +1 within 0.6, but none of 13 deeper forms. With electrons kept at the defect, 39 levels moved by 0.05 eV (root mean square; 4% of that gap), and 81 formation energies by 0.06, but 20 others, in which more than five atoms move over 0.5 Å, by 0.18 (15%). At the same structures, 16 r²SCAN levels differed in VASP by 0.04 eV, and 40 formation energies by 0.07 (root mean squares; 3 and 5% of the gap). From each method's conduction edge, 29 levels lay on average 0.57 eV higher in r²SCAN than in the RPA with G₀W₀'s edge, and 0.40 higher in HSE06 (19 and 14% of G₀W₀'s gap). DD-PBE0's and HISS's differed from the RPA's by 2 and 5% of it (root mean squares), though their gaps are 17% wider.", "lab_check": "We found no measured thermodynamic level or formation energy of this defect in an amorphous film, so those and their trends with composition are unchecked. HSE06's gap of amorphous InGaZnO₄ is 21% under measured ones, and DD-PBE0's and HISS's are 8 to 9% over.", "cell": {"atoms": "In28 Ga14 Zn28 O91", "side_Å": 12.76, "film's_density_g/cm³": 6.03}, "site": "cell 5, site 157 (InGaZn), an O that was chosen at random, apart from its cell's others", "that_O_in_the_perfect_film": {"its_metals_(and_how_many_O_each_has)": "Ga at 1.80 Å (4 O), Zn at 1.96 Å (4 O), In at 2.10 Å (5 O)", "Bader_charge_e": -1.29, "electron's_potential_energy_over_the_mean_at_O_eV": -0.21, "atoms_within_3.5_Å_xyz": "O 0.00 0.00 0.00; Ga -0.64 0.52 -1.60; Zn 0.95 1.59 0.64; In 1.45 -1.51 0.18; O -1.84 1.85 -1.24; O 1.12 -2.01 -1.87; O 1.31 1.17 2.47; O 0.76 -2.18 1.98; O 2.02 2.16 -0.83; O -1.54 -0.84 -2.57; O 0.26 1.08 -3.10; O -0.26 3.14 0.98; In 0.43 -0.58 3.24; Zn -2.18 2.53 0.55; Ga -0.66 -2.47 -2.25; O 3.33 -0.76 0.43; O -1.67 -1.47 2.67"}, "cell's_gap_eV": {"r²SCAN": 1.16, "HSE06": 2.26, "DD-PBE0": 3.1, "HISS": 3.17, "HSE06, relaxed": 2.3}, "calculated_static_permittivity_in_the_correction": 13.2, "charges": [{"charge": "+2", "starting_structures": "31", "hydrogen_is": "one H on metal and a hydroxyl", "hydrogen": [{"nearest_O_Å": 2.737, "its_metals": "Ga at 1.60 Å (3 O), In at 2.17 Å (4 O)", "other_H_Å": 3.114, "Bader_charge_e": -0.44}, {"nearest_O_Å": 0.989, "next_O_Å": 1.76, "between_those_O_Å": 2.75, "nearest_O's_metals": "Ga at 1.92 Å (4 O), In at 2.15 Å (6 O)", "other_H_Å": 3.114, "Bader_charge_e": 0.61}], "from_the_chosen_site_Å": 1.5, "film's_change": {"furthest_move": "Zn by 1.27 Å", "move_over_0.5_Å": "2 Zn and 2 O", "bonds_broken": "1 In–O and 2 Zn–O", "bonds_made": "1 In–O and 2 Zn–O"}, "atoms_within_3.5_Å_xyz": "H 1.54 -0.13 -0.17; H -1.54 0.13 0.17; O -0.69 1.32 -0.82; Ga 0.81 0.46 -1.45; O -2.07 -0.49 0.73; O -0.11 -0.90 -2.46; Zn -0.55 2.62 0.68; Ga -1.52 -0.03 2.51; O -0.27 -1.42 2.60; O -1.39 1.79 2.27; O 0.13 -3.17 -0.63; In 2.73 -1.92 0.16; Ga -1.87 1.86 -2.17; Ga 0.79 -2.49 -2.20; In -0.76 -3.10 1.38", "H's_wavenumbers_cm⁻¹": [3247, 1715, 1180, 888, 806, 589], "formation_energy_eV": {"r²SCAN": 2.38, "HSE06": 2.69, "DD-PBE0": 3.42, "HISS": 3.68, "HSE06, relaxed": 2.75}, "of_which_the_images'_correction_in_r²SCAN_eV": 0.37, "to_add_for_a_free_energy_eV": {"for its O, against 0.2 bar of O₂": {"100 °C": -0.4}, "for its H, against 0.05 bar of H₂": {"100 °C": 0.75}, "note": "Those two gases can't be in equilibrium together. In H₂, water sets a far lower potential for O, which wasn't calculated."}}, {"charge": "+1", "starting_structures": "2, of which 1 trapped their charge elsewhere in the film and 1 gave electrons to the conduction band", "no_form": "r²SCAN found none here, and the hybrids weren't tried."}, {"charge": "0", "starting_structures": "39", "hydrogen_is": "two H on metals", "hydrogen": [{"nearest_O_Å": 2.479, "its_metals": "In at 1.85 Å (4 O), In at 2.00 Å (5 O)", "other_H_Å": 2.414, "Bader_charge_e": -0.45}, {"nearest_O_Å": 2.689, "its_metals": "Ga at 1.63 Å (3 O), Zn at 1.78 Å (3 O), In at 2.37 Å (4 O)", "other_H_Å": 2.414, "Bader_charge_e": -0.47}], "from_the_chosen_site_Å": 0.85, "film's_change": {"furthest_move": "Zn by 0.91 Å", "move_over_0.5_Å": "2 Zn and 2 O", "bonds_broken": "1 In–O and 2 Zn–O", "bonds_made": "2 Ga–O and 2 Zn–O"}, "H's_wavenumbers_cm⁻¹": [1618, 1505, 1064, 846, 650, 563], "formation_energy_eV": {"r²SCAN": 4.32, "HSE06": 4.28, "DD-PBE0": 4.3, "HISS": 4.65, "HSE06, relaxed": 4.27}, "a_lower_form_one_hop_away": {"hop": "from two H on metals to one H on metal and a hydroxyl", "barrier_in_r²SCAN_eV": 1.42, "formation_energy_eV": {"r²SCAN": 3.57, "HSE06": 3.42, "DD-PBE0": 3.45, "HISS": 3.83}}, "to_add_for_a_free_energy_eV": {"for its O, against 0.2 bar of O₂": {"100 °C": -0.4}, "for its H, against 0.05 bar of H₂": {"100 °C": 0.62}, "note": "Those two gases can't be in equilibrium together. In H₂, water sets a far lower potential for O, which wasn't calculated."}}], "level_(+2/0)_from_the_conduction_edge_eV": {"r²SCAN": 0.97, "HSE06": 0.8, "DD-PBE0": 0.44, "HISS": 0.49, "HSE06, relaxed": 0.76}, "that_level_with_the_lower_forms_one_hop_away_eV": {"r²SCAN": 0.59, "HSE06": 0.37, "DD-PBE0": 0.01, "HISS": 0.08}, "stable_charge_at_the_conduction_edge,_before_any_hop": {"r²SCAN": "+2", "HSE06": "+2", "DD-PBE0": "+2", "HISS": "+2", "HSE06, relaxed": "+2"}, "those_methods_agree_on_it": true, "formation_energy_of_this_site's_vacancy_with_no_H,_before_any_settling_elsewhere,_by_charge_eV": {"+2": {"r²SCAN": 3.42, "HSE06": 3.78, "DD-PBE0": 4.56, "HISS": 5.11, "HSE06, relaxed": 3.86}, "0": {"r²SCAN": 3.49, "HSE06": 3.31, "DD-PBE0": 3.35, "HISS": 3.75, "HSE06, relaxed": 3.31}}, "energy_of_filling_it_from_H₂,_for_each_H,_with_electrons_at_the_conduction_edge_eV": {"from charge 0 to 0": {"r²SCAN": 0.42, "HSE06": 0.49, "DD-PBE0": 0.48, "HISS": 0.45, "HSE06, relaxed": 0.48}, "from charge +2 to 0": {"r²SCAN": 0.45, "HSE06": 0.25, "DD-PBE0": -0.13, "HISS": -0.23, "HSE06, relaxed": 0.21}}, "repeats": [{"method": "Exact exchange with RPA correlation in our DFT code, on r²SCAN's orbitals, with a screening cutoff of 200 eV and at the same k-point and structures. The program warns of so coarse a mesh, but in one InGaZnO₄ cell a 2×2×2 one moved a level and two barriers by under 0.01 eV (about 1% of a barrier). The gap and the edge are G₀W₀'s, on r²SCAN, with a 2×2×2 mesh and a screening cutoff of 100 eV, and the images' correction is r²SCAN's.", "cell's_gap_eV": 2.65, "level_(+2/0)_from_the_conduction_edge_eV": 0.37}], "note_on_the_runs": "A run of rough relaxations has up to four, with the time of all and the steps of the longest.", "run_times": ["rough r²SCAN relaxations of a search, in our DFT code, 36 runs (161 to 162 atoms): 53 to 856 s each on 8 vCPUs (AMD EPYC).", "relaxations with a learned potential, and not DFT, 2 runs (162 atoms): 5 s each on one shared H100.", "r²SCAN relaxation and single point, in our DFT code, 4 runs (161 to 162 atoms): 144 to 251 s each on 8 vCPUs (AMD EPYC).", "single points in HSE06, DD-PBE0, HISS, with the search for lower states, in our DFT code, 3 runs (161 to 162 atoms): 37 to 48 s each on one H200.", "HSE06 relaxation and single point, in our DFT code, 3 runs (161 to 162 atoms): 20 to 28 s each on one H200.", "r²SCAN force constants by finite differences, in our DFT code, 3 runs (161 to 162 atoms): 254 to 663 s each on 8 vCPUs (AMD EPYC).", "the molecule O₂ in each method, in our DFT code (2 atoms): 48 s on one H200.", "the molecule H₂ in each method, in our DFT code (2 atoms): 104 s on one H200.", "single point with r²SCAN, then GW, in our DFT code (161 atoms): 41 s on one H200.", "single point with r²SCAN, then the RPA, in our DFT code, 2 runs (162 atoms): 80 to 87 s each on one H200.", "single points in r²SCAN, HSE06, DD-PBE0, HISS, with the search for lower states, in our DFT code (161 atoms): 113 s on one H200.", "single points in HSE06, with the search for lower states, in our DFT code (161 atoms): 37 s on one H200."]}